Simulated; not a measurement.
{"series": "Loss of Me from InMeₙ as a radical, in the gas", "what_changes": "the number of ligands, n", "about": "These values are gathered from the members' own records, and the series may have further members that aren't given here. A pair of members is compared in the methods that have both. The methods disagree on it if two put it in opposite orders, each by more than any stated margin, and it's otherwise too close to tell if one is within that margin. Signs are counted likewise. A percentage is null where the mean size is within the margin. Agreement between methods doesn't show that they're right.", "quantities": [{"quantity": "the reaction's enthalpy at 298 K, in kJ/mol", "methods_and_checks": ["Single points, in Gaussian bases, on PBE0-D3(BJ) structures, with shared vibrational and spin–orbit terms. CCSD(T) is in a triple-zeta basis, with MP2's correction to quadruple zeta. A member may never have been made. The check that follows covers only the members that are marked as within it. On 36 measured main-group bond enthalpies (nearly all to H, halogens or alkyls, and none of them to Ga or In), ωB97M-V is off by a mean of 10 kJ/mol (3.1%), and passes the marks that were set beforehand."], "members": [{"member": "InMe3", "ωB97M-V": 269.9, "PBE0-D3(BJ)": 256.8, "r²SCAN-D4": 239.1, "ωB97M(2)": 270.3, "CCSD(T)": 265.6}, {"member": "InMe2", "ωB97M-V": 112.3, "PBE0-D3(BJ)": 112.4, "r²SCAN-D4": 107.8, "ωB97M(2)": 111.3, "CCSD(T)": 98.0}, {"member": "InMe", "note": "In has a degenerate ground state, whose spin–orbit lowering (about 19 kJ/mol to first order) is treated only roughly, and may be missed in part or wholly. Every method shares that error.", "ωB97M-V": 217.8, "PBE0-D3(BJ)": 211.2, "r²SCAN-D4": 199.5, "ωB97M(2)": 218.6, "CCSD(T)": 213.7}], "agreement": {"margin": 4.0, "all methods": {"on_each_member's_sign": {"agree": 3, "disagree": 0}, "on_each_pair's_order": {"agree": 3, "disagree": 0}}, "PBE0-D3(BJ) against ωB97M-V": {"on_each_member's_sign": {"agree": 3, "disagree": 0}, "on_each_pair's_order": {"agree": 3, "disagree": 0}, "mean_difference": -6.53, "mean_absolute_difference_as_percent_of_the_mean_size": 3.3, "mean_absolute_difference_in_changes_between_members_as_percent_of_their_mean_size": 8.4}, "r²SCAN-D4 against ωB97M-V": {"on_each_member's_sign": {"agree": 3, "disagree": 0}, "on_each_pair's_order": {"agree": 3, "disagree": 0}, "mean_difference": -17.9, "mean_absolute_difference_as_percent_of_the_mean_size": 8.9, "mean_absolute_difference_in_changes_between_members_as_percent_of_their_mean_size": 16.7}, "ωB97M(2) against ωB97M-V": {"on_each_member's_sign": {"agree": 3, "disagree": 0}, "on_each_pair's_order": {"agree": 3, "disagree": 0}, "mean_difference": 0.0667, "mean_absolute_difference_as_percent_of_the_mean_size": 0.4, "mean_absolute_difference_in_changes_between_members_as_percent_of_their_mean_size": 1.1}, "CCSD(T) against ωB97M-V": {"on_each_member's_sign": {"agree": 3, "disagree": 0}, "on_each_pair's_order": {"agree": 3, "disagree": 0}, "mean_difference": -7.57, "mean_absolute_difference_as_percent_of_the_mean_size": 3.8, "mean_absolute_difference_in_changes_between_members_as_percent_of_their_mean_size": 6.5}}}, {"quantity": "the length of the bond that breaks, in Å", "methods_and_checks": ["Relaxed in PBE0-D3(BJ), in the DFT code. On 33 measured gas-phase bond lengths, PBE0-D3(BJ) is off by a mean of 0.009 Å (0.5%), and passes the marks that were set beforehand."], "members": [{"member": "InMe3", "PBE0-D3(BJ)": 2.166}, {"member": "InMe2", "PBE0-D3(BJ)": 2.197}, {"member": "InMe", "PBE0-D3(BJ)": 2.235}]}]}